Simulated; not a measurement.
{"series": "The ions of Ti(NMe2)3X, in the gas", "what_changes": "the ligand X", "about": "These values are gathered from the members' own records, and the series may have further members that aren't given here. A pair of members is compared in the methods that have both. The methods disagree on it if two put it in opposite orders, each by more than any stated margin, and it's otherwise too close to tell if one is within that margin. Signs are counted likewise. A percentage is null where the mean size is within the margin. Agreement between methods doesn't show that they're right.", "quantities": [{"quantity": "the vertical ionisation energy, in eV", "methods_and_checks": ["Single points in PySCF, in a triple-zeta basis with diffuse functions (quadruple zeta for CCSD(T)), on ωB97X-D3(BJ) structures, with a shared spin–orbit shift and, unless the value is vertical, zero-point energy. A member may never have been made. The check that follows covers only the members that are marked as within it. On 24 measured vertical ionisation energies of transition metals' compounds (d⁰ and d¹⁰ halides and oxides, metallocenes and two carbonyls), ωB97M-V is off by a mean of 0.22 eV (2.3%), which passes the limit of 5% that was set beforehand, as do its trends."], "members": [{"member": "TiCp(NMe2)3 (X = Cp)", "ωB97M-V": 7.05, "PBE0-D3(BJ)": 6.74, "r²SCAN-D4": 6.57, "B2GP-PLYP-D3(BJ)": 6.94}, {"member": "Ti(vinyl)(NMe2)3 (X = vinyl, vinyl)", "ωB97M-V": 7.9, "PBE0-D3(BJ)": 7.55, "r²SCAN-D4": 7.22, "B2GP-PLYP-D3(BJ)": 7.83}, {"member": "Ti(SiH3)(NMe2)3 (X = SiH3, silyl)", "ωB97M-V": 8.01, "PBE0-D3(BJ)": 7.72, "r²SCAN-D4": 7.53, "B2GP-PLYP-D3(BJ)": 7.71}, {"member": "Ti(GeH3)(NMe2)3 (X = GeH3, germyl)", "ωB97M-V": 7.99, "PBE0-D3(BJ)": 7.78, "r²SCAN-D4": 7.58, "B2GP-PLYP-D3(BJ)": 7.8}, {"member": "Ti(NCO)(NMe2)3 (X = NCO, isocyanato)", "ωB97M-V": 8.23, "PBE0-D3(BJ)": 7.94, "r²SCAN-D4": 7.67, "B2GP-PLYP-D3(BJ)": 8.17}, {"member": "Ti(NHMe)(NMe2)3 (X = NHMe, methylamido)", "ωB97M-V": 7.53, "PBE0-D3(BJ)": 7.19, "r²SCAN-D4": 6.9, "B2GP-PLYP-D3(BJ)": 7.44}, {"member": "Ti(NMe2)4 (X = NMe2, dimethylamido)", "note": "In the reference determinant of B2GP-PLYP-D3(BJ), Ti(NMe2)4⁺ at the neutral's structure is a mixture of spins (⟨S²⟩ is 0.96, against 0.75 for a pure doublet), which makes B2GP-PLYP-D3(BJ) less sure.", "ωB97M-V": 7.5, "PBE0-D3(BJ)": 7.12, "r²SCAN-D4": 6.79, "B2GP-PLYP-D3(BJ)": 7.41}, {"member": "Ti(NMe2)3(OSiH3) (X = OSiH3, siloxo)", "ωB97M-V": 7.95, "PBE0-D3(BJ)": 7.58, "r²SCAN-D4": 7.32, "B2GP-PLYP-D3(BJ)": 7.88}, {"member": "Ti(NMe2)3(SMe) (X = SMe, methanethiolato)", "ωB97M-V": 7.76, "PBE0-D3(BJ)": 7.38, "r²SCAN-D4": 7.14, "B2GP-PLYP-D3(BJ)": 7.58}, {"member": "Ti(NMe2)3(O2CH) (X = O2CH, formato)", "ωB97M-V": 7.79, "PBE0-D3(BJ)": 7.59, "r²SCAN-D4": 7.39, "B2GP-PLYP-D3(BJ)": 7.75}], "agreement": {"margin": 0.05, "all methods": {"on_each_member's_sign": {"agree": 10, "disagree": 0}, "on_each_pair's_order": {"agree": 33, "disagree": 5, "too_close_to_tell": 7}}, "PBE0-D3(BJ) against ωB97M-V": {"on_each_member's_sign": {"agree": 10, "disagree": 0}, "on_each_pair's_order": {"agree": 38, "disagree": 0, "too_close_to_tell": 7}, "mean_difference": -0.312, "mean_absolute_difference_as_percent_of_the_mean_size": 4.0, "mean_absolute_difference_in_changes_between_members_as_percent_of_their_mean_size": 19.9}, "r²SCAN-D4 against ωB97M-V": {"on_each_member's_sign": {"agree": 10, "disagree": 0}, "on_each_pair's_order": {"agree": 38, "disagree": 2, "too_close_to_tell": 5}, "mean_difference": -0.56, "mean_absolute_difference_as_percent_of_the_mean_size": 7.2, "mean_absolute_difference_in_changes_between_members_as_percent_of_their_mean_size": 34.6}, "B2GP-PLYP-D3(BJ) against ωB97M-V": {"on_each_member's_sign": {"agree": 10, "disagree": 0}, "on_each_pair's_order": {"agree": 35, "disagree": 2, "too_close_to_tell": 8}, "mean_difference": -0.12, "mean_absolute_difference_as_percent_of_the_mean_size": 1.5, "mean_absolute_difference_in_changes_between_members_as_percent_of_their_mean_size": 22.8}}}, {"quantity": "the adiabatic ionisation energy, in eV", "methods_and_checks": ["Single points in PySCF, in a triple-zeta basis with diffuse functions (quadruple zeta for CCSD(T)), on ωB97X-D3(BJ) structures, with a shared spin–orbit shift and, unless the value is vertical, zero-point energy. A member may never have been made. Each ion has the lowest form that any start reached. Other isomers weren't searched for, and may lie lower. The check that follows covers only the members that are marked as within it. On 23 measured adiabatic ionisation energies of transition metals' compounds (small oxides, carbonyls, Cp compounds and three monofluorides), ωB97M-V is off by a mean of 0.22 eV (2.9%), which passes the limit of 5% that was set beforehand, as do its trends."], "members": [{"member": "TiCp(NMe2)3 (X = Cp)", "ωB97M-V": 6.55, "PBE0-D3(BJ)": 6.38, "r²SCAN-D4": 6.3, "B2GP-PLYP-D3(BJ)": 6.47}, {"member": "Ti(vinyl)(NMe2)3 (X = vinyl, vinyl)", "note": "Ti(vinyl)(NMe2)3⁺ has 1 new Ti–C contact at a bonding distance (2.36 Å) and 1 new Ti–H contact at a bonding distance (2.09 Å). So this value isn't comparable with an intact ion's.", "ωB97M-V": 7.07, "PBE0-D3(BJ)": 6.9, "r²SCAN-D4": 6.77, "B2GP-PLYP-D3(BJ)": 7.01}, {"member": "Ti(SiH3)(NMe2)3 (X = SiH3, silyl)", "note": "Ti(SiH3)(NMe2)3⁺ has 1 new Si–N contact at a bonding distance (1.80 Å). So this value isn't comparable with an intact ion's.", "ωB97M-V": 5.86, "PBE0-D3(BJ)": 5.99, "r²SCAN-D4": 6.14, "B2GP-PLYP-D3(BJ)": 6.12}, {"member": "Ti(GeH3)(NMe2)3 (X = GeH3, germyl)", "ωB97M-V": 7.33, "PBE0-D3(BJ)": 7.14, "r²SCAN-D4": 7.06, "B2GP-PLYP-D3(BJ)": 7.19}, {"member": "Ti(NCO)(NMe2)3 (X = NCO, isocyanato)", "ωB97M-V": 7.38, "PBE0-D3(BJ)": 7.19, "r²SCAN-D4": 7.07, "B2GP-PLYP-D3(BJ)": 7.32}, {"member": "Ti(NHMe)(NMe2)3 (X = NHMe, methylamido)", "ωB97M-V": 6.82, "PBE0-D3(BJ)": 6.65, "r²SCAN-D4": 6.52, "B2GP-PLYP-D3(BJ)": 6.73}, {"member": "Ti(NMe2)4 (X = NMe2, dimethylamido)", "ωB97M-V": 6.81, "PBE0-D3(BJ)": 6.64, "r²SCAN-D4": 6.5, "B2GP-PLYP-D3(BJ)": 6.71}, {"member": "Ti(NMe2)3(OSiH3) (X = OSiH3, siloxo)", "ωB97M-V": 7.06, "PBE0-D3(BJ)": 6.87, "r²SCAN-D4": 6.77, "B2GP-PLYP-D3(BJ)": 6.99}, {"member": "Ti(NMe2)3(SMe) (X = SMe, methanethiolato)", "ωB97M-V": 7.17, "PBE0-D3(BJ)": 6.95, "r²SCAN-D4": 6.8, "B2GP-PLYP-D3(BJ)": 7.06}, {"member": "Ti(NMe2)3(O2CH) (X = O2CH, formato)", "ωB97M-V": 6.91, "PBE0-D3(BJ)": 6.74, "r²SCAN-D4": 6.66, "B2GP-PLYP-D3(BJ)": 6.9}], "agreement": {"margin": 0.05, "all methods": {"on_each_member's_sign": {"agree": 10, "disagree": 0}, "on_each_pair's_order": {"agree": 40, "disagree": 0, "too_close_to_tell": 5}}, "PBE0-D3(BJ) against ωB97M-V": {"on_each_member's_sign": {"agree": 10, "disagree": 0}, "on_each_pair's_order": {"agree": 41, "disagree": 0, "too_close_to_tell": 4}, "mean_difference": -0.151, "mean_absolute_difference_as_percent_of_the_mean_size": 2.6, "mean_absolute_difference_in_changes_between_members_as_percent_of_their_mean_size": 15.8}, "r²SCAN-D4 against ωB97M-V": {"on_each_member's_sign": {"agree": 10, "disagree": 0}, "on_each_pair's_order": {"agree": 40, "disagree": 0, "too_close_to_tell": 5}, "mean_difference": -0.237, "mean_absolute_difference_as_percent_of_the_mean_size": 4.2, "mean_absolute_difference_in_changes_between_members_as_percent_of_their_mean_size": 30.5}, "B2GP-PLYP-D3(BJ) against ωB97M-V": {"on_each_member's_sign": {"agree": 10, "disagree": 0}, "on_each_pair's_order": {"agree": 41, "disagree": 0, "too_close_to_tell": 4}, "mean_difference": -0.046, "mean_absolute_difference_as_percent_of_the_mean_size": 1.4, "mean_absolute_difference_in_changes_between_members_as_percent_of_their_mean_size": 21.1}}}, {"quantity": "the adiabatic electron affinity, in eV", "methods_and_checks": ["Single points in PySCF, in a triple-zeta basis with diffuse functions (quadruple zeta for CCSD(T)), on ωB97X-D3(BJ) structures, with a shared spin–orbit shift and, unless the value is vertical, zero-point energy. A member may never have been made. Each ion has the lowest form that any start reached. Other isomers weren't searched for, and may lie lower. The check that follows covers only the members that are marked as within it. On 36 measured adiabatic electron affinities of transition metals' compounds (mostly oxides and carbonyls, with only two halides), ωB97M-V is off by a mean of 0.20 eV (9.8%), which passes the limit of 12% that was set beforehand, as do its trends."], "members": [{"member": "TiCp(NMe2)3 (X = Cp)", "ωB97M-V": 0.77, "PBE0-D3(BJ)": 0.61, "r²SCAN-D4": 0.41, "B2GP-PLYP-D3(BJ)": 0.28}, {"member": "Ti(vinyl)(NMe2)3 (X = vinyl, vinyl)", "ωB97M-V": 0.62, "PBE0-D3(BJ)": 0.5, "r²SCAN-D4": 0.32, "B2GP-PLYP-D3(BJ)": 0.21}, {"member": "Ti(SiH3)(NMe2)3 (X = SiH3, silyl)", "ωB97M-V": 0.95, "PBE0-D3(BJ)": 0.81, "r²SCAN-D4": 0.59, "B2GP-PLYP-D3(BJ)": 0.49}, {"member": "Ti(GeH3)(NMe2)3 (X = GeH3, germyl)", "ωB97M-V": 1.02, "PBE0-D3(BJ)": 0.87, "r²SCAN-D4": 0.64, "B2GP-PLYP-D3(BJ)": 0.55}, {"member": "Ti(NCO)(NMe2)3 (X = NCO, isocyanato)", "ωB97M-V": 1.01, "PBE0-D3(BJ)": 0.83, "r²SCAN-D4": 0.54, "B2GP-PLYP-D3(BJ)": 0.58}, {"member": "Ti(NHMe)(NMe2)3 (X = NHMe, methylamido)", "ωB97M-V": 0.48, "PBE0-D3(BJ)": 0.31, "r²SCAN-D4": 0.08, "B2GP-PLYP-D3(BJ)": 0.08}, {"member": "Ti(NMe2)4 (X = NMe2, dimethylamido)", "ωB97M-V": 0.54, "PBE0-D3(BJ)": 0.37, "r²SCAN-D4": 0.13, "B2GP-PLYP-D3(BJ)": 0.12}, {"member": "Ti(NMe2)3(OSiH3) (X = OSiH3, siloxo)", "ωB97M-V": 0.65, "PBE0-D3(BJ)": 0.48, "r²SCAN-D4": 0.2, "B2GP-PLYP-D3(BJ)": 0.24}, {"member": "Ti(NMe2)3(SMe) (X = SMe, methanethiolato)", "ωB97M-V": 0.91, "PBE0-D3(BJ)": 0.73, "r²SCAN-D4": 0.49, "B2GP-PLYP-D3(BJ)": 0.44}, {"member": "Ti(NMe2)3(O2CH) (X = O2CH, formato)", "ωB97M-V": 0.95, "PBE0-D3(BJ)": 0.77, "r²SCAN-D4": 0.46, "B2GP-PLYP-D3(BJ)": 0.5}], "agreement": {"margin": 0.05, "all methods": {"on_each_member's_sign": {"agree": 10, "disagree": 0}, "on_each_pair's_order": {"agree": 33, "disagree": 0, "too_close_to_tell": 12}}, "PBE0-D3(BJ) against ωB97M-V": {"on_each_member's_sign": {"agree": 10, "disagree": 0}, "on_each_pair's_order": {"agree": 39, "disagree": 0, "too_close_to_tell": 6}, "mean_difference": -0.162, "mean_absolute_difference_as_percent_of_the_mean_size": 20.5, "mean_absolute_difference_in_changes_between_members_as_percent_of_their_mean_size": 9.2}, "r²SCAN-D4 against ωB97M-V": {"on_each_member's_sign": {"agree": 10, "disagree": 0}, "on_each_pair's_order": {"agree": 35, "disagree": 0, "too_close_to_tell": 10}, "mean_difference": -0.404, "mean_absolute_difference_as_percent_of_the_mean_size": 51.1, "mean_absolute_difference_in_changes_between_members_as_percent_of_their_mean_size": 28.2}, "B2GP-PLYP-D3(BJ) against ωB97M-V": {"on_each_member's_sign": {"agree": 10, "disagree": 0}, "on_each_pair's_order": {"agree": 37, "disagree": 0, "too_close_to_tell": 8}, "mean_difference": -0.441, "mean_absolute_difference_as_percent_of_the_mean_size": 55.8, "mean_absolute_difference_in_changes_between_members_as_percent_of_their_mean_size": 15.4}}}, {"quantity": "the peak of the total cross section for ionisation by electrons, in Å²", "methods_and_checks": ["The binary-encounter-Bethe (BEB) model, on PySCF's Hartree–Fock orbitals with its threshold moved to DFT's ionisation energy, or on G₀W₀'s levels from ωB97X-D3(BJ). Both have core potentials beyond Ne. On 1 measured peak cross section of a transition metal's compound, BEB on Hartree–Fock's levels is off by 0.30 Å² (2.0%), but that is too few to judge."], "members": [{"member": "TiCp(NMe2)3 (X = Cp)", "BEB on Hartree–Fock's levels": 37.7, "BEB on G₀W₀'s levels": 43.9}, {"member": "Ti(vinyl)(NMe2)3 (X = vinyl, vinyl)", "BEB on Hartree–Fock's levels": 31.6, "BEB on G₀W₀'s levels": 36.6}, {"member": "Ti(SiH3)(NMe2)3 (X = SiH3, silyl)", "BEB on Hartree–Fock's levels": 30.8, "BEB on G₀W₀'s levels": 35.6}, {"member": "Ti(GeH3)(NMe2)3 (X = GeH3, germyl)", "BEB on Hartree–Fock's levels": 30.9, "BEB on G₀W₀'s levels": 35.7}, {"member": "Ti(NCO)(NMe2)3 (X = NCO, isocyanato)", "BEB on Hartree–Fock's levels": 30.7, "BEB on G₀W₀'s levels": 34.6}, {"member": "Ti(NHMe)(NMe2)3 (X = NHMe, methylamido)", "BEB on Hartree–Fock's levels": 32.1, "BEB on G₀W₀'s levels": 37.4}, {"member": "Ti(NMe2)4 (X = NMe2, dimethylamido)", "BEB on Hartree–Fock's levels": 35.1, "BEB on G₀W₀'s levels": 40.3}, {"member": "Ti(NMe2)3(OSiH3) (X = OSiH3, siloxo)", "BEB on Hartree–Fock's levels": 32.0, "BEB on G₀W₀'s levels": 36.4}, {"member": "Ti(NMe2)3(SMe) (X = SMe, methanethiolato)", "BEB on Hartree–Fock's levels": 33.1, "BEB on G₀W₀'s levels": 38.5}, {"member": "Ti(NMe2)3(O2CH) (X = O2CH, formato)", "BEB on Hartree–Fock's levels": 30.6, "BEB on G₀W₀'s levels": 35.7}], "agreement": {"BEB on G₀W₀'s levels against BEB on Hartree–Fock's levels": {"on_each_member's_sign": {"agree": 10, "disagree": 0}, "on_each_pair's_order": {"agree": 41, "disagree": 3, "too_close_to_tell": 1}, "mean_difference": 5.01, "mean_absolute_difference_as_percent_of_the_mean_size": 15.4, "mean_absolute_difference_in_changes_between_members_as_percent_of_their_mean_size": 28.6}}}, {"quantity": "the mean static electronic polarisability, in Å³", "methods_and_checks": ["ωB97M-V without its VV10 term, in PySCF, with all electrons in x2c-TZVPPall and diffuse functions. The polarisability is the electronic part alone, from the dipole in small static fields. The check that follows covers only the members that are marked as within it. On 16 measured polarisabilities (of hydrides, halides, three metallocenes and OsO4), ωB97M-V is off by a mean of 0.31 Å³ (3.6%), which passes the limit of 6% that was set beforehand, as do its trends."], "members": [{"member": "TiCp(NMe2)3 (X = Cp)", "ωB97M-V": 29.5}, {"member": "Ti(vinyl)(NMe2)3 (X = vinyl, vinyl)", "ωB97M-V": 25.9}, {"member": "Ti(SiH3)(NMe2)3 (X = SiH3, silyl)", "ωB97M-V": 27.2}, {"member": "Ti(GeH3)(NMe2)3 (X = GeH3, germyl)", "ωB97M-V": 27.8}, {"member": "Ti(NCO)(NMe2)3 (X = NCO, isocyanato)", "ωB97M-V": 25.4}, {"member": "Ti(NHMe)(NMe2)3 (X = NHMe, methylamido)", "ωB97M-V": 25.4}, {"member": "Ti(NMe2)4 (X = NMe2, dimethylamido)", "ωB97M-V": 27.4}, {"member": "Ti(NMe2)3(OSiH3) (X = OSiH3, siloxo)", "ωB97M-V": 26.4}, {"member": "Ti(NMe2)3(SMe) (X = SMe, methanethiolato)", "ωB97M-V": 27.3}, {"member": "Ti(NMe2)3(O2CH) (X = O2CH, formato)", "ωB97M-V": 24.3}]}]}